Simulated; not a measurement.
{"formula": "BiAlO3", "space_group": "C2/c", "property": "refractive index and optical absorption", "method": {"name": "r²SCAN with spin–orbit coupling, by independent particles, with the shift that would give HSE06's gap without the coupling, and without excitons, local fields or phonons", "program": "dft", "known_error": "In our tests it missed 15 measured gaps of compounds of Tl, Pb or Bi by 0.4 eV on average, mostly too low, and eight refractive indices were 4% too high."}, "notes": ["Each transition is smeared by 0.1 eV, which limits how well an onset is placed.", "The remaining notes are on the crystal's structure and ground state.", "With spin–orbit coupling a gap in r²SCAN is usually too narrow, so it needn't be nearer the real one than the gap without."], "caution": "The crystal's structure or ground state is in some doubt; see the notes after the results.", "structure": {"cell": {"a": 9.248, "b": 5.395, "c": 9.315, "beta": 108.83}, "sites": [["Bi", "8f", 0.132, 0.2108, 0.6316], ["Al", "4c", 0.25, 0.25, 0], ["Al", "4e", 0, 0.2484, 0.25], ["O", "8f", 0.096, 0.2114, 0.0964], ["O", "8f", 0.1396, 0.0214, 0.8518], ["O", "8f", 0.1453, 0.478, 0.3658]], "relaxed_in": "r²SCAN", "starting_structure": "a calculated one from the Alexandria database"}, "values": {"refractive_index_at_long_wavelengths": 2.4, "electronic_permittivity": 5.76, "refractive_index_at_589_nm": 2.52, "refractive_index_at_589_nm_by_polarisation": {"along b": 2.47, "at 5° from c": 2.53, "nearly perpendicular to the bc plane": 2.54}, "birefringence_at_long_wavelengths": 0.051, "birefringence_at_589_nm": 0.069, "abbe_number": 15, "onset_of_direct_absorption_at_1_per_μm_eV": 3.1, "onset_above_band_gap_eV": 0.08, "onset_of_direct_absorption_at_10_per_μm_eV": 3.92, "direct_absorption_at_589_nm_per_μm": 0, "efficiency_of_an_ideal_solar_cell_0.5_μm_thick_by_direct_absorption_percent": 3.3}, "ground_state": {"method": "r²SCAN", "program": "dft", "energy_above_hull_meV_per_atom": 67, "magnetic_order": "none"}, "notes_on_the_results": {"notes": ["Every transition is moved up by 0.58 eV, which without the coupling would make the least direct gap 3.48 eV, as in HSE06. The coupling narrows r²SCAN's least direct gap by 0.41 eV, to 2.49 eV, which the shift makes 3.07 eV. It narrows r²SCAN's band gap by 0.41 eV, and the same change turns the 3.43 eV in HSE06 into 3.03 eV.", "Some polarisation reaches 1 per μm at 3.07 eV, and at 3.69 eV all of them do, a spread of 0.62 eV. The first polarisation lies at 34° from c and the last along b, 90° apart.", "Up to 10 eV, the mean ε₂, smoothed by 0.1 eV, has peaks of 7.2 at 4.7 eV, 7.2 at 5.5 eV and 6.8 at 7.9 eV.", "Sunlight (AM1.5G) offers 1.7 mA/cm² above the band gap of 3.03 eV, of which a film 500 nm thick on a mirror, with no reflection at its front, absorbs 1.3. With only the radiative loss of a perfect absorber with that gap, a film's efficiency would be 3.3%.", "Without the coupling, by the same functional and shift, absorption would reach 1 per μm at 3.53 eV, which is 0.10 eV above its band gap of 3.43 eV; the spread between polarisations would be 0.79 eV; the index at 589 nm would be 2.41; the Abbe number would be 21.4; a film's efficiency would be 1.1%.", "The remaining notes are on the crystal's structure and ground state.", "Another structure of this formula, one built by analogy with a form of BiGaO₃, in space group Pcca, lies 21 meV per atom below the crystal.", "Another structure of this formula, a measured one (COD 4002369) in space group R3c, lies 14 meV per atom below the crystal.", "Without spin–orbit coupling, a wide gap in r²SCAN of an oxide of Bi is typically within about 10% of the measured edge of absorption."]}, "run_times": {"this_property": ["r²SCAN single point (20 atoms, 48 k-points): 10 s on 4 vCPUs (AMD EPYC).", "HSE06 single point with band energies (20 atoms, 50 k-points, bands at 5 k-points): 24 s on 16 vCPUs (AMD EPYC).", "r²SCAN+SOC single point with band energies (20 atoms, 48 k-points, with a search for the band edges over many further k-points): 15 s on 16 vCPUs (AMD EPYC).", "r²SCAN+SOC single point with independent-particle optics (20 atoms, 64 k-points, 1,728-point k-mesh for the optics, 248 bands): 14 min on 16 vCPUs (AMD EPYC).", "r²SCAN single point with independent-particle optics (20 atoms, 64 k-points, 1,728-point k-mesh for the optics, 124 bands): 78 s on 16 vCPUs (AMD EPYC).", "r²SCAN single point with independent-particle optics (20 atoms, 81 k-points, 124 bands, k·p interpolation between the k-points): 53 s on 4 vCPUs (AMD EPYC).", "Together these used 4.2 vCPU-hours."]}}